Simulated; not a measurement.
{"formula": "Cu2Co3MnO8", "space_group": "P4_332", "property": "magnetic ground state among collinear orders", "method": {"name": "r²SCAN+U (U = 2.3 eV on Co and 1.7 eV on Mn)", "program": "dft", "known_error": "On oxides and halides with a U in our tests, it told rightly whether a magnet has a net moment or is an antiferromagnet in 158 of 184, missed measured ordered moments by 0.3 μB on average, and gave an order to 10 of 11 that really have none. Its competing phases and elements may have used any of our builds. Put on one zero, their energies agreed within 0.13 meV per atom in nine of ten, but about one magnetic run in fifty ended in another state."}, "notes": ["The moments are spins alone, and a site's is that within a sphere whose radius is about 0.4 of its atom's shortest bond.", "A label such as O1 counts that element's sites, in the structure's order.", "The polarisation is averaged over about 0.1 eV.", "r²SCAN binds monovalent Cu in oxides too weakly against divalent Cu and the metal, by about 0.1 eV for each Cu atom in our test against measurement. So it makes Cu₂O unstable against CuO and Cu, though the real one is stable."], "caution": "Some of these results are doubtful; see the notes after them.", "values": {"magnetic_order": "ferrimagnetic", "kind_of_order_is_decided_in_this_method": true, "net_moment_μB_per_formula_unit": 2.0, "magnetisation_T": 0.18, "site_moments_μB": {"Cu": -0.42, "Mn": 2.84, "O1": -0.06, "O2": -0.06}, "spin_polarisation_at_fermi_level_percent": 100, "whole_band_gap_of_the_insulating_spin_eV": 2.06, "list_of_orders": [{"order": "parallel spins on Mn with Cu opposed", "energy_meV_per_magnetic_atom": -3066}, {"order": "parallel spins", "energy_meV_per_magnetic_atom": -2984}, {"order": "parallel spins on Co and Mn with Cu opposed (2.0 μB on Co)", "energy_meV_per_magnetic_atom": -1229}, {"order": "Co opposed to Mn (spins opposed in none of the Co–Co pairs at 2.84 Å, all of the Co–Mn pairs at 2.85 Å and none of the Mn–Mn pairs at 4.91 Å) (2.0 μB on Co)", "energy_meV_per_magnetic_atom": -1129}, {"order": "spins opposed in all of the Co–Co pairs at 2.84 Å, all of the Co–Mn pairs at 2.85 Å and none of the Mn–Mn pairs at 4.91 Å (0.1 μB on Cu and 1.9 μB on Co)", "energy_meV_per_magnetic_atom": -1107}, {"order": "parallel spins (0.2 μB on Cu and 2.9 μB on Co)", "energy_meV_per_magnetic_atom": 0}]}, "structure": {"cell": {"a": 8.099}, "sites": [["Cu", "8c", 0.4961, 0.4961, 0.4961], ["Co", "12d", 0.125, 0.6248, 0.6252], ["Mn", "4a", 0.125, 0.125, 0.125], ["O", "8c", 0.3597, 0.3597, 0.3597], ["O", "24e", 0.1114, 0.112, 0.8882]], "relaxed_in": "r²SCAN+U (U = 2.3 eV on Co and 1.7 eV on Mn)", "starting_structure": "a guess, made by putting other elements into another crystal's structure, and relaxing or resizing it with learned potentials"}, "ground_state": {"method": "r²SCAN+U", "program": "dft", "energy_above_hull_meV_per_atom": 33}, "notes_on_the_results": {"notes": ["By their coarse meshes of k-points, the list's energies can be several meV off.", "One compound that might be among its lowest competing phases, Cu₅Co₁₉O₃₂ (structure by analogy, space group R3m, with 56 atoms in its primitive cell), went uncalculated, so the energy above the hull may be too low.", "This is the lowest state found from 111 collinear starts. The list's distances and energies, per Mn, are from rougher runs with fewer k-points, on one structure close to the final one. With the two compared states relaxed and with the full k-points, the best other state whose large spins aren't parallel (spins opposed in all of the Mn–Mn pairs at 4.91 Å) lies 59 meV per Mn higher. The list leaves out further states, from −1172 up.", "The best other state has relaxed into a structure that differs from the ground state's by a strain of up to 2.8% and shifts of up to 0.07 Å. A start with parallel spins that is relaxed from there reaches no clearly lower form.", "A distortion to a lower symmetry strains the crystal by up to 2.8% and shifts atoms by up to 0.07 Å, which is averaged out in the structure that is given.", "The electrons with a U may settle in several states, and this is the lowest that a search found in this cell. A run that starts from free atoms' orbitals, with high parallel spins, ends instead in another metallic state. That lies 6 meV per atom above the lowest state that a search of the orbitals finds, with both on a starting guess that a learned potential had relaxed and DFT hadn't.", "It is a half-metal, with its gap in the minority spin.", "The crystal comes out as a metal with its U, which suits insulators: a U favours moments, and an order of charges or orbitals that would open a gap can be missed."]}}